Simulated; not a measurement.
{"formula": "Ti2Ir2BiAs", "space_group": "Pm", "property": "point defect", "of": {"defect": "S on As's site", "site": ["As", "1b", 0.1202, 0.5, 0.8783]}, "method": {"name": "HSE06 supercell at one k-point, with the atoms held where r²SCAN left them after a search in PBEsol, and corrected for its size", "program": "VASP 6.6.1, with our DFT code for the band gap and the permittivities, and pydefect 0.10.1 for the correction"}, "notes": ["Only the nearest neighbours are listed, so longer bonds may be left out.", "The remaining notes are on the crystal's structure and ground state.", "With spin–orbit coupling a gap in r²SCAN is usually too narrow, so it needn't be nearer the real one than the gap without."], "caution": "Some of these results are doubtful; see the notes after them.", "values": {"host_band_gap_eV": 1.24, "stable_charges": [1, 0], "further_charges_may_be_stable": true, "transition_levels": [{"charges": "+1/0", "above_valence_band_eV": 1.16, "below_conduction_band_eV": 0.08}]}, "structure": {"cell": {"a": 10.539, "b": 4.289, "c": 10.606, "beta": 109.55}, "sites": [["Ti", "1a", 0, 0, 0], ["Ti", "1a", 0.2403, 0, 0.7553], ["Ti", "1a", 0.489, 0, 0.5099], ["Ti", "1a", 0.748, 0, 0.2739], ["Ti", "1b", 0.1194, 0.5, 0.3985], ["Ti", "1b", 0.3729, 0.5, 0.1353], ["Ti", "1b", 0.6128, 0.5, 0.8787], ["Ti", "1b", 0.8736, 0.5, 0.635], ["Ir", "1a", 0.0018, 0, 0.7563], ["Ir", "1a", 0.238, 0, 0.5174], ["Ir", "1a", 0.5071, 0, 0.2729], ["Ir", "1a", 0.7437, 0, 0.0078], ["Ir", "1b", 0.1239, 0.5, 0.1172], ["Ir", "1b", 0.3595, 0.5, 0.8732], ["Ir", "1b", 0.604, 0.5, 0.6242], ["Ir", "1b", 0.8728, 0.5, 0.4009], ["Bi", "1a", 0.2441, 0, 0.2622], ["Bi", "1a", 0.4926, 0, 0.0118], ["Bi", "1a", 0.7433, 0, 0.7555], ["Bi", "1b", 0.8746, 0.5, 0.1407], ["As", "1a", 0.9938, 0, 0.5134], ["As", "1b", 0.1202, 0.5, 0.8783], ["As", "1b", 0.3651, 0.5, 0.6342], ["As", "1b", 0.6203, 0.5, 0.39]], "relaxed_in": "r²SCAN", "starting_structure": "a calculated one from the Open Quantum Materials Database"}, "ground_state": {"method": "r²SCAN", "program": "our DFT code", "energy_above_hull_meV_per_atom": 69, "magnetic_order": "none"}, "notes_on_the_results": {"notes": ["Charges from +1 to −1 were calculated, in a supercell of 72 atoms whose images lie 10.5 Å apart. There, at one mean-value k-point, away from Γ, VASP relaxed twelve defect structures with PBEsol, and then, with r²SCAN, the best at each charge that the defect held. A relaxation stops, often at its first step in the second functional, once it is predicted to gain under 4 meV more in the first or 8 meV in the second, and that gain is counted. One that runs out of steps may have up to 50 meV left. The size correction (after Kumagai and Oba) uses a static permittivity of 27. Of three sites it is on the one that is lowest at a charge of +1, by 0.03 and 0.08 eV in PBEsol. Its other charges were started only there, and on another site its levels may differ. Of the four sites that As has, only three were calculated.", "VASP then ran HSE06 on three of the defect's structures and on the perfect cell, with the atoms held. Those are the states that were stable in r²SCAN or might become so, and the hybrid hasn't tested any other charge. The valence-band top is the perfect cell's highest level, moved by r²SCAN's step from its k-point to the true top, and the gap of 1.2 eV is HSE06's by our DFT code. These values leave out spin–orbit coupling, which narrows the ground state's gap by 0.12 eV.", "As the Fermi level rises through the gap, the defect's charge goes from +1 to 0. (+1/0) lies 1.16 eV above the valence-band top and 0.08 eV below the conduction-band bottom. No negative state was found to be stable in the gap (though the crossing (0/−1) lies only 0.22 eV inside the conduction band).", "Counting from the valence-band top, the study from r²SCAN's energies, in the same gap, has (+1/0) shallow, under 0.01 eV from the conduction-band bottom by a hydrogen-like model.", "At a charge of +1, it has 4 Ir at 2.43 to 2.58 Å and 5 Ti at 3.01 Å, where As had 4 Ir at 2.52 to 2.60 Å and 5 Ti at 3.00 Å. At a charge of 0, with one unpaired electron and 66% of the atoms' spin on one Ti, it has 4 Ir at 2.43 to 2.58 Å and 5 Ti at 3.02 Å, where As had 4 Ir at 2.52 to 2.60 Å and 5 Ti at 3.00 Å.", "At a charge of 0, HSE06 leaves a force of 0.7 eV/Å, net of any in the perfect cell, on an atom, so that state might gain up to some tenths of an eV by relaxing.", "At a charge of −1 the extra electrons spread widely from each of the search's usual starting structures that settled in PBEsol, whose conduction band lies too low. So four distorted starting structures were relaxed again at a k-point where that band lies 0.20 eV higher. None gave a settled structure with those electrons localised in the gap. A DX centre isn't ruled out.", "The remaining notes are on the crystal's structure and ground state.", "The ground state's band edges weren't searched for again with spin–orbit coupling, so its gap with that may be too wide.", "Spin–orbit coupling narrows the gap in r²SCAN little, if at all. In our tests on such compounds of Pb, Bi or Po, that gap was typically 20 to 30% narrower than HSE06's, which may itself be too wide."], "on_the_method": {"known_error": "Twenty donors' levels were 0.13 eV from measured ones on average, but the eight deeper than 0.1 eV were 0.3 off and the worst 1.2."}}, "run_times": {"this_property": ["Our DFT code, r²SCAN single point (24 atoms, 24 k-points): 58 s on 4 vCPUs (Intel Xeon).", "Our DFT code, HSE06 single point with band energies (24 atoms, 48 k-points, bands at 1 k-point): 7.2 min on 32 vCPUs (Intel Xeon).", "Our DFT code, r²SCAN single point with band energies (24 atoms, 48 k-points, bands at 4 k-points): 12 s on 16 vCPUs (AMD EPYC).", "Our DFT code, r²SCAN DFPT Γ-point phonons, permittivity and Born charges with their ground state (24 atoms, 63 k-points, 250-point k-mesh for the density and further k-points of its own for the field's response): 12 min on 16 vCPUs (AMD EPYC).", "pydefect, finite-size charge corrections, 14 runs: 2 to 4 s each on 4 vCPUs (AMD EPYC), summing to 42 s.", "Its runs, timed or not, include those on the perfect crystal, and the semilocal search for the defect's structures."]}}